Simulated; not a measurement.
{"material": "amorphous La₀.₇Ta₀.₃O₁.₈ on GaN", "family": "amorphous insulators on GaN and silicon carbide", "design": {"channel": "GaN", "host": "La", "guest": "Ta", "share": 0.3, "nitrogen": 0}, "what": "one cell of amorphous La₀.₇Ta₀.₃O₁.₈", "formula": "La24Ta10O61", "method": "Quenched from the melt with the learned potential PET-MAD, which also gave the vibrations, and relaxed with its cell in r²SCAN (our DFT code). The gap with vibrations is from one snapshot, so its difference from the gap at rest is noisy. A gap is at Γ. It passes over one filled level for every 20 anions, and up to as many empty ones that are spread over fewer than ten atoms. The optical permittivity is from r²SCAN in VASP.", "check_against_measurements": {"summary": "Barriers for holes were compared with 18 photoemission values from three groups, mostly of simple oxides on GaN. A change of insulator within one group's values was 0.63 eV off, against 1.03 eV for predicting no change, but among the metal oxides alone it was hardly better than predicting no change. Barriers for electrons failed the same check (1.6 eV off, no better than no change), and oxynitrides, the interface's own dipole and the other properties are unchecked.", "properties": {"barrier for holes": {"bar": "missed, with an error in a change of 0.63 eV, where 0.5 was allowed and predicting no change gives 1.03", "least_change_taken_as_resolved": "0.65 eV"}}, "failed": {"barrier for electrons": "an error in a change of 1.63 eV, against a bar of 0.50 and 1.60 for predicting no change"}}, "known_limit": "Against 12 measured cases on GaN and SiC, ten of this method's conduction edges were within about 0.8 eV, as often high as low. MgO's was about 3 eV too low, and that of an oxide of Al and Ti 1.5 eV too high. So a change in the barrier for electrons between insulators was no better than predicting none.", "caveats": ["By our own rule, a cell is partly crystallised if its cations' strongest Bragg peak is over half a perfect crystal's. Glassy ones have 0.15 to 0.4 of it, and some lie between.", "The hybrid's gaps of these glasses can miss those of real films by about 2 eV either way. Silica's is 9.9 eV against a measured 8.9 (Afanas'ev and Stesmans, 2000), and MgO's barriers on GaN are 2.3 eV for holes and 0.1 for electrons, against a measured 1.2 and 2.8 (Supardan and colleagues, 2019)."], "quench_ps": 14.1, "partly_crystallised": false, "density_g_cm3": 6.709, "optical_permittivity_zz": 4.052, "gap_ev": {"r2scan": 4.197, "hse06": 5.253, "dielectric_dependent_pbe0": 5.975, "dielectric_dependent_pbe0_with_vibrations": 5.596}, "cations": {"La": {"anions_around": 6.917, "median_bond_angstrom": 2.501}, "Ta": {"anions_around": 5.7, "median_bond_angstrom": 1.973}}, "largest_force_left_ev_angstrom": 0.054, "structure_from_learned_potential": {"lattice_angstrom": [[11.552, 0.0, 0.0], [0.0, 11.552, 0.0], [0.0, 0.0, 11.552]], "sites_fractional": [["O", 0.9205, 0.4226, 0.9484], ["La", 0.0953, 0.892, 0.9291], ["O", 0.491, 0.6821, 0.0028], ["O", 0.7072, 0.8061, 0.8884], ["La", 0.7789, 0.3309, 0.8217], ["La", 0.6079, 0.5985, 0.8609], ["O", 0.0587, 0.9841, 0.7439], ["O", 0.854, 0.215, 0.643], ["O", 0.2023, 0.7652, 0.3054], ["O", 0.8193, 0.6313, 0.9897], ["La", 0.7913, 0.4573, 0.1226], ["O", 0.4489, 0.5, 0.7919], ["Ta", 0.9223, 0.0912, 0.727], ["O", 0.6191, 0.4557, 0.221], ["Ta", 0.7769, 0.7978, 0.0404], ["La", 0.0831, 0.2719, 0.9724], ["La", 0.9542, 0.2524, 0.4518], ["O", 0.7956, 0.6097, 0.7432], ["La", 0.4477, 0.3076, 0.8754], ["O", 0.0817, 0.5976, 0.9965], ["Ta", 0.9559, 0.5955, 0.8994], ["La", 0.101, 0.9409, 0.2312], ["O", 0.2806, 0.7788, 0.8786], ["O", 0.9937, 0.8623, 0.3956], ["O", 0.7993, 0.9883, 0.7207], ["O", 0.8759, 0.1443, 0.8772], ["O", 0.694, 0.4127, 0.6501], ["O", 0.9645, 0.0393, 0.5464], ["O", 0.3086, 0.4837, 0.2634], ["O", 0.7075, 0.7292, 0.1748], ["La", 0.3952, 0.8784, 0.7339], ["O", 0.5274, 0.723, 0.6881], ["O", 0.3706, 0.2394, 0.2546], ["O", 0.7131, 0.949, 0.0654], ["O", 0.7555, 0.11, 0.4179], ["O", 0.0021, 0.5155, 0.7521], ["O", 0.9687, 0.0923, 0.3127], ["O", 0.4567, 0.9176, 0.9458], ["Ta", 0.3697, 0.7992, 0.0319], ["La", 0.4089, 0.6024, 0.5755], ["La", 0.713, 0.8095, 0.6726], ["La", 0.8598, 0.0862, 0.1255], ["O", 0.9889, 0.7401, 0.8328], ["O", 0.254, 0.0093, 0.6091], ["O", 0.1478, 0.2515, 0.5], ["Ta", 0.8657, 0.9895, 0.4138], ["O", 0.2892, 0.6609, 0.0878], ["La", 0.8527, 0.715, 0.3433], ["Ta", 0.2074, 0.1119, 0.7268], ["O", 0.6192, 0.2083, 0.7811], ["O", 0.2383, 0.9047, 0.0756], ["O", 0.2057, 0.3835, 0.8585], ["O", 0.7861, 0.2616, 0.1619], ["O", 0.459, 0.9406, 0.4211], ["O", 0.1373, 0.3834, 0.1426], ["La", 0.4772, 0.5883, 0.1986], ["La", 0.385, 0.0716, 0.1048], ["O", 0.9345, 0.5766, 0.2444], ["O", 0.5149, 0.2064, 0.47], ["O", 0.7683, 0.5996, 0.5042], ["La", 0.6288, 0.0293, 0.8937], ["O", 0.8199, 0.9239, 0.2667], ["O", 0.9686, 0.7021, 0.5659], ["O", 0.9314, 0.8413, 0.0648], ["O", 0.2513, 0.9864, 0.345], ["La", 0.0972, 0.8643, 0.5653], ["Ta", 0.3427, 0.8291, 0.3793], ["O", 0.9619, 0.443, 0.541], ["O", 0.2767, 0.2315, 0.0379], ["O", 0.5577, 0.0776, 0.2166], ["O", 0.395, 0.4327, 0.0509], ["O", 0.6542, 0.423, 0.9416], ["Ta", 0.9064, 0.5705, 0.6258], ["O", 0.7599, 0.8741, 0.4816], ["La", 0.6034, 0.2574, 0.286], ["O", 0.2631, 0.041, 0.8547], ["Ta", 0.2993, 0.3529, 0.1569], ["O", 0.0703, 0.2059, 0.7544], ["O", 0.4439, 0.6992, 0.3767], ["O", 0.4289, 0.8414, 0.189], ["O", 0.5296, 0.4741, 0.4654], ["La", 0.3265, 0.1484, 0.4477], ["La", 0.1376, 0.591, 0.2028], ["Ta", 0.6827, 0.4574, 0.5002], ["La", 0.6066, 0.9092, 0.2816], ["O", 0.2961, 0.7913, 0.5354], ["La", 0.154, 0.3908, 0.6593], ["O", 0.0473, 0.0697, 0.0567], ["O", 0.3137, 0.2285, 0.6947], ["O", 0.5663, 0.9661, 0.7031], ["O", 0.7569, 0.3482, 0.4117], ["La", 0.64, 0.133, 0.5958], ["O", 0.5091, 0.1574, 0.9857], ["La", 0.2792, 0.5649, 0.8888], ["O", 0.2448, 0.5632, 0.669]]}, "structure_after_r2scan": {"lattice_angstrom": [[11.408, 0.007, -0.128], [0.007, 12.017, 0.142], [-0.128, 0.142, 11.051]], "sites_fractional": [["O", 0.9131, 0.4351, 0.9522], ["La", 0.0995, 0.8944, 0.9236], ["O", 0.4927, 0.6842, 0.0052], ["O", 0.708, 0.8102, 0.8972], ["La", 0.7626, 0.341, 0.8222], ["La", 0.614, 0.6084, 0.8667], ["O", 0.0568, 0.0079, 0.7499], ["O", 0.8399, 0.2325, 0.6593], ["O", 0.195, 0.7561, 0.3232], ["O", 0.8273, 0.6414, 0.9902], ["La", 0.8052, 0.4635, 0.1306], ["O", 0.4469, 0.5115, 0.7861], ["Ta", 0.9186, 0.1129, 0.7415], ["O", 0.6323, 0.4593, 0.2809], ["Ta", 0.7903, 0.8067, 0.0472], ["La", 0.0737, 0.2997, 0.9581], ["La", 0.9364, 0.2531, 0.4282], ["O", 0.8017, 0.6276, 0.7467], ["La", 0.4278, 0.3139, 0.8621], ["O", 0.0812, 0.5909, 0.9844], ["Ta", 0.9491, 0.5995, 0.8817], ["La", 0.101, 0.9219, 0.2447], ["O", 0.2891, 0.7848, 0.8684], ["O", 0.0076, 0.8719, 0.4496], ["O", 0.8015, 0.0054, 0.7595], ["O", 0.8809, 0.1765, 0.8989], ["O", 0.7249, 0.445, 0.6327], ["O", 0.9187, 0.0718, 0.5569], ["O", 0.3111, 0.4766, 0.2681], ["O", 0.7114, 0.7398, 0.1797], ["La", 0.4039, 0.8895, 0.7135], ["O", 0.5388, 0.7341, 0.6946], ["O", 0.3662, 0.2368, 0.2463], ["O", 0.7387, 0.9592, 0.0662], ["O", 0.7446, 0.0789, 0.3635], ["O", 0.9764, 0.4975, 0.7418], ["O", 0.9871, 0.0836, 0.3229], ["O", 0.4626, 0.9235, 0.9606], ["Ta", 0.3762, 0.8021, 0.0313], ["La", 0.4145, 0.6064, 0.5871], ["La", 0.7224, 0.8259, 0.6823], ["La", 0.8806, 0.097, 0.1304], ["O", 0.0165, 0.7312, 0.8021], ["O", 0.259, 0.019, 0.6062], ["O", 0.1371, 0.2581, 0.4816], ["Ta", 0.8829, 0.9813, 0.4214], ["O", 0.2903, 0.6626, 0.0895], ["La", 0.8628, 0.7159, 0.3515], ["Ta", 0.2037, 0.1118, 0.7264], ["O", 0.6073, 0.2221, 0.7699], ["O", 0.2428, 0.8936, 0.0779], ["O", 0.203, 0.4021, 0.8432], ["O", 0.8295, 0.2757, 0.1992], ["O", 0.4844, 0.9028, 0.4373], ["O", 0.1329, 0.3875, 0.1441], ["La", 0.4709, 0.5886, 0.2027], ["La", 0.3566, 0.0764, 0.0893], ["O", 0.939, 0.5791, 0.2427], ["O", 0.5051, 0.1765, 0.4535], ["O", 0.7457, 0.585, 0.4651], ["La", 0.6222, 0.0438, 0.9036], ["O", 0.8671, 0.9051, 0.2613], ["O", 0.9454, 0.666, 0.5438], ["O", 0.9543, 0.8259, 0.054], ["O", 0.2804, 0.9751, 0.3248], ["La", 0.1117, 0.7587, 0.6025], ["Ta", 0.3553, 0.8227, 0.3757], ["O", 0.9525, 0.4312, 0.522], ["O", 0.2668, 0.2474, 0.0224], ["O", 0.5377, 0.0621, 0.2], ["O", 0.3933, 0.4371, 0.0478], ["O", 0.6599, 0.4389, 0.9658], ["Ta", 0.8658, 0.5388, 0.608], ["O", 0.7633, 0.8752, 0.4793], ["La", 0.6, 0.224, 0.2721], ["O", 0.2729, 0.047, 0.8603], ["Ta", 0.2963, 0.356, 0.1545], ["O", 0.0699, 0.2176, 0.7505], ["O", 0.4333, 0.6771, 0.3833], ["O", 0.4342, 0.8197, 0.2031], ["O", 0.5034, 0.4497, 0.5], ["La", 0.3087, 0.1483, 0.4401], ["La", 0.1386, 0.5884, 0.2044], ["Ta", 0.6552, 0.4463, 0.4569], ["La", 0.6235, 0.9148, 0.2837], ["O", 0.3092, 0.7906, 0.5459], ["La", 0.1437, 0.3948, 0.6382], ["O", 0.0602, 0.0522, 0.0652], ["O", 0.302, 0.2346, 0.6896], ["O", 0.5752, 0.978, 0.7046], ["O", 0.7145, 0.3013, 0.4452], ["La", 0.6505, 0.1372, 0.5868], ["O", 0.4998, 0.1734, 0.9855], ["La", 0.2754, 0.5764, 0.8877], ["O", 0.2185, 0.5863, 0.6487]]}, "run_times": ["r²SCAN and HSE06 on the channel's crystal in our DFT code (4 atoms): 11 s on 16 vCPUs (Intel Xeon).", "melt, quench and vibrations of the glass with PET-MAD, 6 runs (95 atoms): 2,157 to 3,503 s each on 4 vCPUs (AMD EPYC).", "r²SCAN relaxation of the glass in our DFT code, 6 runs (95 atoms): 153 to 1,189 s each on 16 vCPUs (AMD EPYC, Intel Xeon).", "levels of the glass in our DFT code, once with HSE06 and twice with dielectric-dependent PBE0, 6 runs (95 atoms): 379 to 467 s each on 16 vCPUs (AMD EPYC, Intel Xeon).", "melt and quench of the insulator on the channel with PET-MAD, 10 runs (278 atoms): 1,157 to 1,548 s each on 16 vCPUs (AMD EPYC).", "r²SCAN relaxation of the stack in our DFT code, 10 runs (368 atoms): 582 to 1,525 s each on 16 vCPUs (Intel Xeon)."]}